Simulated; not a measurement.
{"formula": "Cu3TeS4", "space_group": "Pmn2_1", "property": "plasma frequency and Fermi velocity", "method": {"name": "r²SCAN", "program": "The DFT code and BoltzTraP2 26.3.1", "known_error": "In our tests on 28 metals, its plasma frequencies missed the measured ones by 13% in the median and were mostly too high, most of all in the magnets Fe and FeSn, at 1.7 and 2.6 times the measured."}, "notes": ["BoltzTraP2 interpolated the bands from 305 irreducible k-points. The sums over the Fermi surface are at 300 K, without spin–orbit coupling. The plasma frequency is Drude's, unscreened. All electrons are taken to have one mean free path λ, which isn't calculated. Correlations that make electrons heavier are left out."], "values": {"plasma_frequency_eV": 1.89, "rms_fermi_velocity_1e5_m_per_s": 1.93, "resistivity_times_mean_free_path_1e-16_ohm_m2": 29.1, "lowest_plasma_frequency_eV": 1.59, "highest_plasma_frequency_eV": 2.14, "resistivity_times_mean_free_path_along_best_axis_1e-16_ohm_m2": 24.1, "resistivity_times_mean_free_path_along_worst_axis_1e-16_ohm_m2": 38.3}, "structure": {"cell": {"a": 7.532, "b": 6.486, "c": 6.48}, "sites": [["Cu", "2a", 0, 0.1762, 0], ["Cu", "4b", 0.2494, 0.6688, 0.0035], ["Te", "2a", 0, 0.8304, 0.5068], ["S", "2a", 0, 0.1942, 0.6497], ["S", "2a", 0, 0.841, 0.0829], ["S", "4b", 0.2269, 0.3516, 0.1549]], "relaxed_in": "r²SCAN", "starting_structure": "a calculated one from the Alexandria database"}, "ground_state": {"method": "r²SCAN", "program": "dft", "energy_above_hull_meV_per_atom": 75, "magnetic_order": "none"}, "notes_on_the_results": {"notes": ["The plasma frequency is 2.14 eV along c, 1.89 along b and 1.59 along a, with a root mean square of 1.89. On their own k-mesh, these sums have 0.73 states per eV and atom at the Fermi level.", "The resistivity times λ is 24.1 × 10⁻¹⁶ Ω m² along c, 28.1 along b and 38.3 along a, with a harmonic mean of 29.1."]}, "run_times": {"this_property": ["r²SCAN single point with band energies, 5 runs (16 atoms, 150 k-points): from 17 s (bands at 54 k-points) to 68 s (bands at 305 k-points) on 16 vCPUs (Intel Xeon), summing to 4.1 min.", "BoltzTraP2, band interpolation and Boltzmann transport, 3 runs (16 atoms, 6 bands): from 2 s (54 irreducible k-points) to 2 s (305 irreducible k-points) on 4 vCPUs (Intel Xeon), summing to 6 s.", "Together these used 66 vCPU-minutes."]}}